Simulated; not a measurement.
{"film": "amorphous Ga₂O₃", "defect": "an oxygen vacancy", "method": "Plane-wave PAW DFT in VASP 6.6.1, with the potentials In_d, Ga_d_GW, Zn, O and H, at 450 eV, in a periodic amorphous cell of about 72 metal atoms, made self-consistent at the one k-point (¼, ¼, ¼). Each run begins with a rough one in PBEsol, which in a charged cell gives a BRMIX warning, as it starts from neutral atoms. Every run is a single point at a structure that r²SCAN relaxed in our DFT code, in a cell that a learned potential had quenched. A defect's structure is a minimum from a search about one site. It needn't be the lowest there, nor its charge the stable one. The cell has one defect for about 100 O, and a uniform background cancels any charge. Its O are matched to the perfect film's by the least movement, which also names any vacant site, and a distance from the defect is from the nearest of that site and its H. r²SCAN and LAK are meta-GGAs, and HSE06 is a screened hybrid. A hyperfine coupling, as ESR or ENDOR sees it, is between the cell's one unpaired electron and a nucleus, with the atoms at rest, scalar relativity and no spin–orbit coupling. It has an isotropic (Fermi contact) part and a dipolar one, and its principal values include both. The core's polarisation is included for O, and left out for the metals. The nuclear g-factors are 5.586 for ¹H, −0.758 for ¹⁷O, 1.231 for ¹¹⁵In, 1.344 for ⁶⁹Ga and 0.350 for ⁶⁷Zn, from PySCF's table. An atom's spin is that within its own sphere, so the atoms' spins add up to less than one, and H's small sphere holds only about 37% of a neutral H atom's. The spread is the share of the atoms over which the spin lies, by the participation ratio of their spins' sizes. The pattern's standard deviation is that in field of all the ESR lines together, resolved splittings included, from the couplings of all the cell's In, Ga and H, taken as those isotopes, over all directions, at a g of 2 and in a much greater field. It isn't one line's width, and where one nucleus gives most of it, ESR may see separate lines. In, Ga and Zn count as bonded to O within 2.65, 2.35 and 2.5 Å, and to H within 2.45, 2.2 and 2.25, and H to O within 1.3.", "film's_making": "The film is modelled by 8 cubic, periodic and stoichiometric cells of 180 atoms, with no surface and no hydrogen of their own. A learned potential cooled each from a melt, at 10 K/ps from 1,900 to 700 K, at no pressure. r²SCAN relaxed the cells to zero pressure, though a cube keeps a shear stress of about 1 GPa, and aged them: it put a vacancy (neutral, and +2) or a proton at each O, or a hydride beside each metal atom, relaxed, undid that and relaxed again, and kept any form that was over 0.04 eV lower with no O–O or metal–metal bond. A wider search can still find lower ones. A sputtered or ALD film isn't made so, and its structure may differ.", "known_errors": "Such a form is almost never the stable one, and many sites have none. Of about 2,100, 99% lay over the mean of the two neighbouring charges in HSE06, and a neutral H atom by 1.7 to 3.2 eV. In eight small radicals in r²SCAN, each element's largest principal values were on average within 3% of those of PySCF with all electrons. In another, whose spin lies in a p orbital of O, r²SCAN's isotropic part there was 50% too large, and HSE06's 4%. At a Zn with spin in its d shell, the core's term that is left out can exceed the isotropic coupling. In six defects' cells in r²SCAN, four k-points moved the largest isotropic coupling by at most 3%, though in three the gap closed, so a larger cell, which wasn't tried, might not hold the electron so. LAK's and HSE06's values are at r²SCAN's structure, and would differ at their own. No second code has repeated a film.", "lab_check": "Against the largest principal values at ten nuclei, of interstitial Zn in ZnSe, H in CaF₂, muonium in MgO and the radicals ZnH, GaO and InO, HSE06's median miss was 5%, with eight within 30%, which passes our bars of 15% and three quarters. r²SCAN's was 5%, and LAK's 6%. But the only Ga and In among them, in GaO and InO, were 46 and 68% too small in HSE06, 30 and 44% in r²SCAN, and 10 and 12% in LAK. We found no measured coupling of a vacancy, or in a film.", "series": "Hyperfine couplings: oxygen vacancies in amorphous Ga₂O₃", "cell": {"name": "cell 5, site 112", "atoms_with_no_defect": "Ga72 O108", "side_Å": 12.87, "film's_density_g/cm³": 5.26}, "charge": "+1", "metals_about_the_vacant_site_in_the_perfect_film": "Ga3", "atoms_within_4_Å_of_the_defect_or_described_below,_by_their_numbers_in_this_cell,_xyz_in_Å": "the vacant site: 0.00 0.00 0.00; O 141: -0.23 1.10 -0.94; Ga 19: -1.47 -0.42 0.68; Ga 11: 1.27 1.68 -0.02; Ga 56: -0.87 -0.21 -2.26; O 77: -2.20 -0.79 -1.03; O 148: 0.65 -1.34 -2.40; O 91: 1.77 1.35 1.75; O 109: -1.46 -2.19 1.22; Ga 38: -1.18 2.85 -0.75; O 157: 0.40 3.28 0.34; O 145: -2.79 0.28 1.80; Ga 32: 0.06 -3.20 1.24; Ga 23: 1.66 -2.71 -1.64; O 146: 2.86 1.95 -0.88; O 79: -2.74 1.92 -1.57; O 84: 3.14 -1.65 -1.05; O 156: 3.07 -1.30 1.76; O 168: 0.17 0.96 -3.66; O 178: 1.16 -3.63 -0.12; Ga 13: 0.89 2.60 2.89; Ga 65: -2.83 -3.53 1.27; Ga 33: -4.25 -0.71 2.52; Ga 26: -4.06 -0.80 -1.25", "electrons": "one more than O²⁻, OH⁻, H⁻ and H₂ need", "spin's_spread": {"r²SCAN": 0.021, "LAK": 0.022, "HSE06": 0.019}, "atom_with_the_most_spin_in_its_sphere": {"r²SCAN": "Ga 19", "LAK": "Ga 19", "HSE06": "Ga 19"}, "nuclei,_which_are_any_H_and_the_atoms_with_the_most_spin_or_contact_density": [{"nucleus": "⁶⁹Ga of atom 19", "neighbours": "O at 1.84, 1.87 and 1.89 Å; nearest metal Ga at 3.01 Å", "from_the_defect_Å": 1.67, "in_the_perfect_film": "O at 1.80, 1.82, 1.82 and 1.85 Å; nearest metal Ga at 2.85 Å", "moved_from_there_Å": 0.16, "spin_in_s,_p_and_d": {"r²SCAN": "0.183 0.128 -0.002", "LAK": "0.188 0.127 -0.005", "HSE06": "0.191 0.129 0.001"}, "isotropic_coupling_MHz": {"r²SCAN": 3626, "LAK": 3787, "HSE06": 3745}, "principal_values_MHz": {"r²SCAN": [3549, 3551, 3777], "LAK": [3706, 3708, 3948], "HSE06": [3665, 3667, 3901]}}, {"nucleus": "¹⁷O of atom 141", "neighbours_(and_how_many_O_each_metal_has)": "Ga at 1.85 Å (4 O), Ga at 1.97 Å (5 O), Ga at 1.99 Å (5 O)", "from_the_defect_Å": 1.47, "in_the_perfect_film": "Ga at 1.91 Å (5 O), Ga at 1.97 Å (5 O), Ga at 2.01 Å (5 O), Ga at 2.25 Å (5 O)", "moved_from_there_Å": 1.13, "spin_in_s,_p_and_d": {"r²SCAN": "0.012 0.063 0.000", "LAK": "0.012 0.070 0.000", "HSE06": "0.012 0.059 0.000"}, "isotropic_coupling_MHz": {"r²SCAN": -107, "LAK": -110, "HSE06": -107}, "principal_values_MHz": {"r²SCAN": [-94, -95, -133], "LAK": [-97, -98, -137], "HSE06": [-95, -95, -133]}}, {"nucleus": "¹⁷O of atom 109", "neighbours_(and_how_many_O_each_metal_has)": "Ga at 1.83 Å (4 O), Ga at 1.84 Å (3 O), Ga at 1.92 Å (5 O)", "from_the_defect_Å": 2.9, "in_the_perfect_film": "Ga at 1.80 Å (4 O), Ga at 1.83 Å (4 O), Ga at 1.92 Å (5 O)", "moved_from_there_Å": 0.08, "spin_in_s,_p_and_d": {"r²SCAN": "0.009 0.040 0.000", "LAK": "0.009 0.045 0.000", "HSE06": "0.010 0.038 0.000"}, "isotropic_coupling_MHz": {"r²SCAN": -88, "LAK": -88, "HSE06": -88}, "principal_values_MHz": {"r²SCAN": [-80, -80, -105], "LAK": [-79, -79, -105], "HSE06": [-79, -80, -105]}}, {"nucleus": "⁶⁹Ga of atom 65", "neighbours": "O at 1.87, 1.89, 1.92, 1.97 and 1.99 Å; nearest metal Ga at 2.90 Å", "from_the_defect_Å": 4.7, "in_the_perfect_film": "O at 1.87, 1.88, 1.92, 1.98 and 1.99 Å; nearest metal Ga at 2.92 Å", "moved_from_there_Å": 0.03, "spin_in_s,_p_and_d": {"r²SCAN": "0.008 0.006 0.001", "LAK": "0.007 0.006 0.001", "HSE06": "0.007 0.006 0.001"}, "isotropic_coupling_MHz": {"r²SCAN": 158, "LAK": 144, "HSE06": 138}, "principal_values_MHz": {"r²SCAN": [154, 154, 166], "LAK": [140, 140, 153], "HSE06": [133, 134, 146]}}, {"nucleus": "⁶⁹Ga of atom 33", "neighbours": "O at 1.85, 1.85, 1.88 and 1.90 Å; nearest metal Ga at 2.95 Å", "from_the_defect_Å": 4.99, "in_the_perfect_film": "O at 1.84, 1.87, 1.89 and 1.93 Å; nearest metal Ga at 2.97 Å", "moved_from_there_Å": 0.09, "spin_in_s,_p_and_d": {"r²SCAN": "0.006 0.003 0.001", "LAK": "0.005 0.003 0.001", "HSE06": "0.005 0.004 0.001"}, "isotropic_coupling_MHz": {"r²SCAN": 117, "LAK": 104, "HSE06": 102}, "principal_values_MHz": {"r²SCAN": [114, 114, 122], "LAK": [101, 101, 110], "HSE06": [99, 99, 107]}}, {"nucleus": "⁶⁹Ga of atom 26", "neighbours": "O at 1.84, 1.85, 1.87 and 1.89 Å; nearest metal Ga at 2.93 Å", "from_the_defect_Å": 4.32, "in_the_perfect_film": "O at 1.83, 1.85, 1.86 and 1.88 Å; nearest metal Ga at 2.92 Å", "moved_from_there_Å": 0.1, "spin_in_s,_p_and_d": {"r²SCAN": "0.003 0.002 0.000", "LAK": "0.003 0.002 0.000", "HSE06": "0.003 0.002 0.000"}, "isotropic_coupling_MHz": {"r²SCAN": 62.0, "LAK": 55.0, "HSE06": 54.0}, "principal_values_MHz": {"r²SCAN": [60.1, 60.5, 65.5], "LAK": [53.0, 53.4, 58.6], "HSE06": [52.1, 52.5, 57.6]}}], "ESR_pattern's_standard_deviation_mT": {"whole": {"r²SCAN": 145.1, "LAK": 151.5, "HSE06": 149.8}, "without_the_nucleus_that_adds_most": {"r²SCAN": 8.6, "LAK": 7.7, "HSE06": 7.4}}, "run_times": ["r²SCAN single point with spin, and hyperfine couplings, in VASP (179 atoms): 1,524 s on 16 vCPUs (AMD EPYC).", "LAK single point with spin, and hyperfine couplings, in VASP (179 atoms): 1,543 s on 16 vCPUs (Intel Xeon).", "HSE06 single point with spin, and hyperfine couplings, in VASP (179 atoms): 3,467 s on 32 vCPUs (AMD EPYC)."]}